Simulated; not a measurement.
{"series": "Binding of H₃SiO₄⁻, to give Mn(II) with n × silicate, at a net charge of +2 − n", "what_changes": "the number of ligands, n", "about": "These values are gathered from the members' own records, and the series may have further members that aren't given here. A pair of members is compared in the methods that have both. The methods disagree on it if two put it in opposite orders, each by more than any stated margin, and it's otherwise too close to tell if one is within that margin. Signs are counted likewise. A percentage is null where the mean size is within the margin. Agreement between methods doesn't show that they're right.", "quantities": [{"quantity": "log₁₀ K of binding, with 12 outer waters", "methods_and_checks": ["Single points in def2-TZVPD and SMD water, with any CCSD(T) in a local approximation (DLPNO) and near its basis limit, on B3LYP-D4's structures and vibrations of the lowest forms that a learned potential proposed, at 25 °C. Any CCSD(T) has ωB97M-V's outer waters. All methods share their arrangements, which scatter by about 6 kJ/mol a solute, so small differences between members may be chance. Against 553 binding constants that were measured, or follow from measured constants, ωB97M-V's values with 12 outer waters were 2.5 powers of ten off on average (50% of their mean size), with a mean error of +1.8. The other methods' average misses were: PBE0-D3(BJ) 3.3, r²SCAN-D4 2.9, CCSD(T) 2.5 (on 131). Between like-charged cases that differ only in the ion or the ligand, the 2741 changes were off by 67% of their measured mean size, and 92% of the 1754 of a power of ten or more had the right sign. Within one oxidation state, the 2708 changes were off by 67% of their measured mean size, and 92% of the 1736 of a power of ten or more had the right sign. The check of ωB97M-V, whose marks were 2 powers of ten, 50% and 85%, was missed."], "members": [{"member": "n = 1", "note": "[Mn(H₂O)₆]²⁺ + H₃SiO₄⁻ ⇌ [Mn(H₃SiO₄)(H₂O)₅]⁺ + H₂O.", "ωB97M-V": 2.1, "PBE0-D3(BJ)": 1.7, "r²SCAN-D4": 1.6}, {"member": "n = 2", "note": "[Mn(H₃SiO₄)(H₂O)₅]⁺ + H₃SiO₄⁻ ⇌ [Mn(H₃SiO₄)₂(H₂O)₄] + H₂O.", "ωB97M-V": 2.2, "PBE0-D3(BJ)": 1.6, "r²SCAN-D4": 1.1}], "agreement": {"margin": 0.5, "all methods": {"on_each_member's_sign": {"agree": 2, "disagree": 0}, "on_each_pair's_order": {"agree": 0, "disagree": 0, "too_close_to_tell": 1}}, "PBE0-D3(BJ) against ωB97M-V": {"on_each_member's_sign": {"agree": 2, "disagree": 0}, "on_each_pair's_order": {"agree": 0, "disagree": 0, "too_close_to_tell": 1}, "mean_difference": -0.5, "mean_absolute_difference_as_percent_of_the_mean_size": 23.3, "mean_absolute_difference_in_changes_between_members_as_percent_of_their_mean_size": null}, "r²SCAN-D4 against ωB97M-V": {"on_each_member's_sign": {"agree": 2, "disagree": 0}, "on_each_pair's_order": {"agree": 0, "disagree": 0, "too_close_to_tell": 1}, "mean_difference": -0.8, "mean_absolute_difference_as_percent_of_the_mean_size": 37.2, "mean_absolute_difference_in_changes_between_members_as_percent_of_their_mean_size": null}}}, {"quantity": "log₁₀ K of binding, with no outer waters", "methods_and_checks": ["Single points in def2-TZVPD and SMD water, with any CCSD(T) in a local approximation (DLPNO) and near its basis limit, on B3LYP-D4's structures and vibrations of the lowest forms that a learned potential proposed, at 25 °C. Each species' form was chosen by ωB97M-V, allowing for outer waters, and so needn't be its lowest without them, or in another method. Against 553 binding constants that were measured, or follow from measured constants, ωB97M-V's values with no outer waters were 9.3 powers of ten off on average (185% of their mean size), with a mean error of +9.3. The other methods' average misses were: PBE0-D3(BJ) 10.0, r²SCAN-D4 10.1, LC-ωPBE-D3(BJ) 10.4, CCSD(T) 9.1 (on 188). Between like-charged cases that differ only in the ion or the ligand, the 2741 changes were off by 121% of their measured mean size, and 93% of the 1754 of a power of ten or more had the right sign. Within one oxidation state, the 2708 changes were off by 120% of their measured mean size, and 93% of the 1736 of a power of ten or more had the right sign. The check of ωB97M-V, whose marks were 2 powers of ten, 50% and 85%, was missed."], "members": [{"member": "n = 1", "note": "[Mn(H₂O)₆]²⁺ + H₃SiO₄⁻ ⇌ [Mn(H₃SiO₄)(H₂O)₅]⁺ + H₂O.", "ωB97M-V": 9.2, "PBE0-D3(BJ)": 9.8, "r²SCAN-D4": 10.2, "LC-ωPBE-D3(BJ)": 9.5}, {"member": "n = 2", "note": "[Mn(H₃SiO₄)(H₂O)₅]⁺ + H₃SiO₄⁻ ⇌ [Mn(H₃SiO₄)₂(H₂O)₄] + H₂O.", "ωB97M-V": 8.7, "PBE0-D3(BJ)": 9.4, "r²SCAN-D4": 9.7, "LC-ωPBE-D3(BJ)": 9.2}], "agreement": {"margin": 0.5, "all methods": {"on_each_member's_sign": {"agree": 2, "disagree": 0}, "on_each_pair's_order": {"agree": 0, "disagree": 0, "too_close_to_tell": 1}}, "PBE0-D3(BJ) against ωB97M-V": {"on_each_member's_sign": {"agree": 2, "disagree": 0}, "on_each_pair's_order": {"agree": 0, "disagree": 0, "too_close_to_tell": 1}, "mean_difference": 0.65, "mean_absolute_difference_as_percent_of_the_mean_size": 7.3, "mean_absolute_difference_in_changes_between_members_as_percent_of_their_mean_size": null}, "r²SCAN-D4 against ωB97M-V": {"on_each_member's_sign": {"agree": 2, "disagree": 0}, "on_each_pair's_order": {"agree": 0, "disagree": 0, "too_close_to_tell": 1}, "mean_difference": 1.0, "mean_absolute_difference_as_percent_of_the_mean_size": 11.2, "mean_absolute_difference_in_changes_between_members_as_percent_of_their_mean_size": null}, "LC-ωPBE-D3(BJ) against ωB97M-V": {"on_each_member's_sign": {"agree": 2, "disagree": 0}, "on_each_pair's_order": {"agree": 0, "disagree": 0, "too_close_to_tell": 1}, "mean_difference": 0.4, "mean_absolute_difference_as_percent_of_the_mean_size": 4.5, "mean_absolute_difference_in_changes_between_members_as_percent_of_their_mean_size": null}}}, {"quantity": "the product's shortest bond from the centre to that ligand, in Å", "methods_and_checks": ["B3LYP-D4 in C-PCM water, with no outer waters. Each species' form was chosen by ωB97M-V, allowing for outer waters, and so needn't be its lowest without them, or in another method."], "members": [{"member": "n = 1", "note": "In [Mn(H₃SiO₄)(H₂O)₅]⁺.", "B3LYP-D4": 2.051}, {"member": "n = 2", "note": "In [Mn(H₃SiO₄)₂(H₂O)₄].", "B3LYP-D4": 2.075}]}]}